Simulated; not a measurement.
{"formula": "C13H14N3O4P", "space_group": "C2", "property": "relaxed structure and formation energy", "method": {"name": "r²SCAN+rVV10", "program": "dft", "known_error": "On molecular and organic crystals with hydrogen in our tests, none with a Hubbard U, it put 14 formation energies 0.1 eV per atom below their measured enthalpies, and made volumes 5% too small, on average. Its competing phases and elements may have used any of our builds. Put on one zero, their energies agreed within 0.13 meV per atom in nine of ten, but about one magnetic run in fifty ended in another state."}, "notes": ["The hull is built from a list of measured and predicted phases of these elements, in the same method. Most of those were relaxed by a learned potential and then loosely by DFT, which in a few left the potential's cell as it was.", "The formation energy leaves out zero-point energy, which matters with so much hydrogen, and in our tests those of compounds rich in N–H bonds lay 0.06 to 0.19 eV per atom below their measured enthalpies.", "The cohesive energy is relative to free atoms, and not to free molecules.", "An organic compound can lie far above the hull and still keep, since its bonds change only over high barriers.", "The groups are judged by their atoms' distances, and leave out bonds to metals.", "A label such as C1 counts that element's sites, in the structure's order.", "The formation energy is relative to graphite, H₂ molecules, black P (measured enthalpies usually start from red P or else from white P, which lies higher), O₂ molecules and N₂ molecules.", "Our list of phases has no other structure of this formula, so none was compared.", "In a crystal of molecules, the gap in r²SCAN+rVV10 was typically 35 to 45% narrower than by G₀W₀ in our tests."], "structure": {"cell": {"a": 17.397, "b": 10.15, "c": 7.644, "beta": 110.23}, "sites": [["C", "4c", 0.0068, 0, 0.2613], ["C", "4c", 0.0884, 0.9976, 0.3983], ["C", "4c", 0.1076, 0.0806, 0.9465], ["C", "4c", 0.1189, 0.9459, 0.9249], ["C", "4c", 0.1171, 0.1152, 0.4967], ["C", "4c", 0.1414, 0.8864, 0.4319], ["C", "4c", 0.1691, 0.1582, 0.0672], ["C", "4c", 0.1921, 0.8828, 0.0201], ["C", "4c", 0.195, 0.1253, 0.6262], ["C", "4c", 0.2211, 0.9008, 0.5627], ["C", "4c", 0.2424, 0.0949, 0.1622], ["C", "4c", 0.2473, 0.0165, 0.6589], ["C", "4c", 0.254, 0.9602, 0.1383], ["H", "4c", 0.0015, 0.202, 0.8202], ["H", "4c", 0.0405, 0.8062, 0.737], ["H", "4c", 0.0579, 0.4284, 0.3686], ["H", "4c", 0.0615, 0.5748, 0.8757], ["H", "4c", 0.0636, 0.7378, 0.2857], ["H", "4c", 0.0761, 0.1991, 0.4725], ["H", "4c", 0.1624, 0.6965, 0.3849], ["H", "4c", 0.1601, 0.2623, 0.0853], ["H", "4c", 0.2, 0.7785, 1.0021], ["H", "4c", 0.187, 0.4175, 0.7839], ["H", "4c", 0.1917, 0.5214, 0.2373], ["H", "4c", 0.2147, 0.2162, 0.7025], ["H", "4c", 0.207, 0.6502, 0.7426], ["H", "4c", 0.2376, 0.3173, 0.4136], ["P", "2a", 0, 0.4358, 0], ["P", "2b", 0, 0.5688, 0.5], ["O", "4c", 0.0322, 0.3552, 0.177], ["O", "4c", 0.0354, 0.6487, 0.6776], ["O", "4c", 0.0718, 0.4778, 0.4904], ["O", "4c", 0.0727, 0.5282, 0.9978], ["N", "4c", 0.0292, 0.1099, 0.8291], ["N", "4c", 0.0466, 0.8995, 0.7964], ["N", "4c", 0.1218, 0.7705, 0.3366]], "relaxed_in": "r²SCAN+rVV10", "before_relaxation": {"source": "a measured one from the Crystallography Open Database", "space_group": "C2", "cell": {"a": 18.37, "b": 10.005, "c": 7.915, "beta": 113.58}, "sites": [["C", "4c", 0.0067, 0, 0.2632], ["C", "4c", 0.0897, 0.9958, 0.3992], ["C", "4c", 0.1059, 0.0796, 0.9447], ["C", "4c", 0.1173, 0.9457, 0.9159], ["C", "4c", 0.1193, 0.1088, 0.5094], ["C", "4c", 0.1391, 0.885, 0.4171], ["C", "4c", 0.1668, 0.1555, 0.0712], ["C", "4c", 0.1894, 0.8827, 0.0056], ["C", "4c", 0.1961, 0.1128, 0.6361], ["C", "4c", 0.2181, 0.894, 0.5474], ["C", "4c", 0.2381, 0.092, 0.1603], ["C", "4c", 0.245, 0.0051, 0.6537], ["C", "4c", 0.2497, 0.9593, 0.1275], ["H", "4c", 0.0022, 0.1848, 0.818], ["H", "4c", 0.0402, 0.8205, 0.736], ["H", "4c", 0.06, 0.4323, 0.401], ["H", "4c", 0.063, 0.5543, 0.896], ["H", "4c", 0.0658, 0.7583, 0.24], ["H", "4c", 0.0863, 0.1821, 0.4964], ["H", "4c", 0.1521, 0.7113, 0.365], ["H", "4c", 0.1596, 0.2446, 0.094], ["H", "4c", 0.1969, 0.7933, 0.9847], ["H", "4c", 0.2005, 0.4211, 0.8105], ["H", "4c", 0.2026, 0.5081, 0.2604], ["H", "4c", 0.2152, 0.188, 0.7098], ["H", "4c", 0.2198, 0.6397, 0.7541], ["H", "4c", 0.2475, 0.3227, 0.4387], ["P", "2a", 0, 0.4397, 0], ["P", "2b", 0, 0.5653, 0.5], ["O", "4c", 0.0335, 0.3593, 0.1742], ["O", "4c", 0.0364, 0.6445, 0.6751], ["O", "4c", 0.0675, 0.4726, 0.4951], ["O", "4c", 0.0681, 0.5332, 0.9995], ["N", "4c", 0.0278, 0.1094, 0.8312], ["N", "4c", 0.0451, 0.9, 0.7855], ["N", "4c", 0.116, 0.7736, 0.31]]}}, "values": {"formation_energy_eV_per_atom": -0.416, "energy_above_hull_meV_per_atom": 148, "cohesive_energy_eV_per_atom": 5.05, "band_gap_eV": 2.65, "gap_is_direct": true, "least_direct_gap_eV": 2.65, "density_g_per_cm3": 1.61, "volume_Å3_per_atom": 9.05, "magnetic_order": "none", "covalent_groups_of_non_metals_per_formula_unit": {"C13H12N3": 1, "H2PO4": 1}, "dimensions_of_bonding": 0, "is_polar": true, "nearest_neighbours_Å": {"H–O": 1.0, "H–N": 1.01, "C–H": 1.08, "C–N": 1.35, "C–C": 1.38, "P–O": 1.51}, "neighbours": {"C1": "2 N at 1.35 Å and 1 C at 1.44 Å", "C2": "3 C (1 at 1.41, 1 at 1.42 and 1 at 1.44 Å)", "C3, C4 and C6": "1 N at 1.36 to 1.38 Å and 2 C at 1.39 to 1.42 Å", "C5, C7, C8, C9, C10, C11, C12 and C13": "1 H at 1.08 Å and 2 C at 1.38 to 1.41 Å (C–C–C 116 to 122°)", "H1 and H2": "1 N at 1.04 Å, facing 1 O at 1.66 Å (N–H···O 171 to 173°)", "H3 and H4": "1 O at 1.00 to 1.01 Å, facing 1 O at 1.56 to 1.61 Å (O–H···O 175 to 177°)", "H5": "1 N at 1.01 Å, facing 1 O at 2.05 Å (N–H···O 151°)", "H6, H8, H9, H10, H11, H12, H13 and H14": "1 C at 1.08 Å", "H7": "1 N at 1.01 Å", "P1 and P2": "4 O at 1.51 to 1.58 Å", "O1 and O2": "1 P at 1.51 to 1.52 Å", "O3 and O4": "1 H at 1.00 to 1.01 Å and 1 P at 1.58 Å", "N1 and N2": "1 H at 1.04 Å and 2 C at 1.35 to 1.38 Å (C–N–C 109 to 110°)", "N3": "2 H at 1.01 Å (112° apart) and 1 C at 1.36 Å"}, "lowest_mixture_of_other_formulas": [{"formula": "(NH4)7(HPO4)2(PO4)", "space_group": "P2_1", "share_of_atoms": 0.495, "formation_energy_eV_per_atom": -1.047, "structure_is_from": "the Materials Project"}, {"formula": "C", "share_of_atoms": 0.357}, {"formula": "NH3", "space_group": "P2_13", "share_of_atoms": 0.076, "formation_energy_eV_per_atom": -0.365, "structure_is_from": "the Materials Project"}, {"formula": "CH4", "space_group": "I-43m", "share_of_atoms": 0.071, "formation_energy_eV_per_atom": -0.258, "structure_is_from": "the Materials Project"}], "energy_above_that_mixture_meV_per_atom": 148}, "measured": ["Measured at 295 K: a = 18.370 Å, b = 10.005 Å, c = 7.915 Å and β = 113.58° (Shylaja et al., Acta Crystallographica C, 2008; COD 2016670). The relaxed volume is 5.0% smaller. In the measured cell, the relaxed fractional coordinates put every atom but H within 0.21 Å of its measured place, and every H within 0.45 Å. A measured place of H is often rough, above all where it was found with X-rays, which hardly see H and put it too near the atom that it is bonded to."], "notes_on_the_results": {"notes": ["DFT reaches this structure both by itself and after a learned potential has taken the relaxation's first steps. No distortion of lower symmetry was looked for, except any that an order of spins or orbitals brings, so the crystal may be unstable against one.", "The strongest bonds, judged by their lengths, form separate C₁₃H₁₂N₃ and H₂PO₄ groups, and the shortest contact between those is H–O at 1.56 Å. That joins two of one kind of part, and not parts of different kinds. Between atoms other than H it is O–O at 2.57 Å.", "No moments survive from a start with parallel spins.", "The band gap is direct, at Γ."]}, "run_times": {"relaxation_and_ground_state": ["The learned potential PET-MAD, first guess at the structure, which DFT may not use (70 atoms): 57 s on 4 vCPUs (AMD EPYC).", "r²SCAN+rVV10 single point, 2 runs (70 atoms, 16 k-points, spin-polarised): 15 to 16 s each on 16 vCPUs (AMD EPYC).", "r²SCAN+rVV10 relaxation, 5 runs (70 atoms): from 9 s (12 k-points, 2 steps) to 37 s (60 k-points, 2 steps) on 16 vCPUs (AMD EPYC), summing to 2.0 min.", "r²SCAN+rVV10 single point with band energies, 2 runs (70 atoms, 24 k-points): 23 s (bands at 23 k-points) and 25 s (bands at 42 k-points) on 16 vCPUs (AMD EPYC).", "Together these used 57 vCPU-minutes."]}}